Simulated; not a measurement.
{"formula": "Sc2CrIrO8", "space_group": "Cmmm", "property": "magnetic ground state among collinear orders", "method": {"name": "r²SCAN", "program": "The DFT code, and the DFT code for spin–orbit coupling, in r²SCAN's locally collinear form", "known_error": "On oxides and halides that come out as metals without a U in our tests, it told rightly whether a magnet has a net moment or is an antiferromagnet in 25 of 44, and gave moments to 32 of 38 that have no magnetic order. Its competing phases and elements may have used one too. Put on one zero, their energies agreed within 0.13 meV per atom in nine of ten, but about one magnetic run in fifty ended in another state."}, "notes": ["The moments are spins alone, and a site's is that within a sphere whose radius is about 0.4 of its atom's shortest bond. That holds only a third to three quarters of a 4d or 5d ion's spin.", "A label such as O2 counts that element's sites, in the structure's order.", "The values with spin–orbit coupling rest on a further run, with no atom moved and the spins started along c. All the others leave it out.", "Without a U, r²SCAN can turn an insulating oxide or halide with moments into a metal.", "The magnetic orders were compared without spin–orbit coupling, which is strong on Ir, and can change which is lowest.", "r²SCAN can give a metal moments that are too large, or that the real one lacks, and can choose the wrong order."], "caution": "Some of these results are doubtful; see the notes after them.", "values": {"magnetic_order": "antiferromagnetic", "kind_of_order_is_decided_in_this_method": false, "net_moment_μB_per_formula_unit": 0.0, "site_moments_μB": {"Cr": [1.19, -1.19], "Ir": [0.66, -0.66], "O2": [0.18, -0.18]}, "with_spin_orbit": {"sizes_of_spin_moments_μB": {"Cr": 1.21, "Ir": 0.58, "O": {"from": 0.01, "to": 0.16}}}, "without_it_on_the_same_k_points": {"sizes_of_spin_moments_μB": {"Cr": 1.19, "Ir": 0.67, "O": {"from": 0.0, "to": 0.18}}}, "list_of_orders": [{"order": "the ground state's order (spins opposed in none of the Cr–Ir pairs at 3.08 Å and half of the Cr–Cr pairs at 4.64 Å)", "energy_meV_per_magnetic_atom": -1.0}, {"order": "parallel spins", "energy_meV_per_magnetic_atom": 0}, {"order": "spins opposed in none of the Cr–Ir pairs at 3.08 Å and 3/4 of the Cr–Cr pairs at 4.64 Å", "energy_meV_per_magnetic_atom": 10.4}, {"order": "spins opposed in all of the Cr–Ir pairs at 3.08 Å and all of the Cr–Cr pairs at 4.64 Å", "energy_meV_per_magnetic_atom": 24}, {"order": "Cr opposed to Ir (spins opposed in all of the Cr–Ir pairs at 3.08 Å and none of the Cr–Cr pairs at 4.64 Å)", "energy_meV_per_magnetic_atom": 48}]}, "structure": {"cell": {"a": 6.462, "b": 6.658, "c": 6.167}, "sites": [["Sc", "4k", 0, 0, 0.2453], ["Cr", "2b", 0.5, 0, 0], ["Ir", "2c", 0.5, 0, 0.5], ["O", "4g", 0.2181, 0, 0], ["O", "4h", 0.2085, 0, 0.5], ["O", "8n", 0, 0.3192, 0.2432]], "relaxed_in": "r²SCAN", "starting_structure": "a calculated one from the Alexandria database"}, "ground_state": {"method": "r²SCAN", "program": "The DFT code, and the DFT code for spin–orbit coupling, in r²SCAN's locally collinear form", "energy_above_hull_meV_per_atom": 123}, "notes_on_the_results": {"notes": ["By their coarse meshes of k-points, the list's energies can be several meV off.", "The magnetic order is undecided, since the lowest states are too close to rank with confidence. One of them has a net moment of 3.0 μB per formula unit, and the values are for another. Spins are parallel out to 3.08 Å, and opposed in half of the Cr–Cr pairs at 4.64 Å and in half of the Ir–Ir pairs at 4.64 Å. The spins form alternating (110) layers, 4.6 Å apart.", "This is the lowest state found from 16 collinear starts. The list's distances and energies, per Cr or Ir atom, are from rougher runs with fewer k-points, on the structure relaxed from parallel spins. With the two compared states relaxed and with the full k-points, this state lies 1.8 meV per Cr or Ir atom below parallel spins. The list leaves out further states, from +15.3 up.", "With spin–orbit coupling, Ir's spin density can point many ways within each atom, and r²SCAN has no unique form for that. The run with it takes the locally collinear form, which follows the spin's direction at each point. The gap and Ir's spin can depend strongly on that choice, and on the code. The projected form, which is the DFT code's default and takes only the spin along one axis, tends to give narrower gaps, and the multicollinear form wider ones. None is known to be the most accurate.", "The integral of the spin density's size, whatever its direction, is 3.04 μB per formula unit with the coupling and 3.17 without it."]}}